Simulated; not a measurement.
{"material": "amorphous Sb₅₄Se₄₆", "nominal_atomic_percent": {"Sb": 54.0, "Se": 46.0}, "how_its_cells_were_made": "A learned potential (a NEP) cooled 6 melts of about 100 atoms (starting temperature 1200 K) at 0.7 K/ps, under 0.3 GPa, and another, PET-MAD, annealed them. VASP, in r²SCAN+rVV10 without spin, then relaxed each glass's atoms and volume at 0 K. The melts were cooled under a load, which was chosen to bring six trial glasses near their measured densities. So fast a quench leaves more disorder than a real glass has, and the composition may really crystallise or unmix.", "cell": "Number 6 of 6. One cell's values scatter about the glass's.", "atoms_in_the_cell": {"Sb": 54, "Se": 46}, "structure": {"method": "A learned potential's quench, last relaxed in r²SCAN+rVV10 by our DFT code.", "cubic_cell_side_angstrom": 14.41, "positions_angstrom": {"Sb": [[2.9, 4.3, 5.58], [8.91, 12.21, 1.78], [14.37, 8.1, 2.89], [5.51, 5.09, 11.44], [3.69, 10.35, 10.47], [1.62, 0.34, 1.76], [11.17, 6.36, 10.71], [8.52, 3.56, 1.57], [0.7, 10.74, 1.78], [3.6, 0.76, 12.81], [6.58, 8.82, 4.97], [4.14, 3.96, 0.96], [5.39, 13.24, 11.51], [3.69, 5.79, 9.17], [0.58, 2.62, 9.15], [5.83, 2.38, 13.64], [9.56, 2.54, 8.41], [12.93, 4.06, 5.86], [14.21, 6.68, 0.3], [11.38, 13.21, 9.53], [13.94, 11.05, 10.05], [9.79, 8.02, 7.04], [9.72, 11.96, 11.57], [1.3, 4.93, 12.37], [4.51, 1.59, 8.56], [8.97, 0.12, 12.68], [6.68, 2.78, 5.04], [6.26, 5.11, 2.65], [0.17, 2.0, 4.61], [6.68, 11.88, 7.32], [3.56, 10.27, 2.12], [11.49, 6.6, 13.91], [1.11, 7.97, 5.81], [13.14, 1.79, 12.35], [11.84, 11.6, 13.53], [12.71, 13.31, 2.26], [10.88, 0.36, 5.6], [9.28, 4.27, 11.59], [5.76, 7.48, 1.03], [5.78, 0.3, 1.68], [9.21, 14.08, 7.87], [7.24, 7.91, 9.16], [9.93, 6.98, 1.99], [0.76, 5.41, 7.26], [11.61, 8.91, 3.38], [13.01, 11.52, 6.1], [2.09, 7.98, 11.13], [1.71, 11.96, 11.74], [4.03, 14.01, 4.98], [1.23, 9.66, 13.37], [3.74, 7.08, 4.97], [7.92, 8.24, 13.02], [13.59, 4.02, 1.29], [2.56, 9.92, 7.78]], "Se": [[8.32, 10.62, 5.67], [7.24, 0.45, 10.68], [10.53, 14.11, 0.96], [4.12, 13.35, 9.25], [4.29, 11.05, 6.13], [12.0, 7.77, 5.66], [12.95, 9.49, 12.51], [4.86, 7.86, 7.94], [2.76, 3.3, 10.64], [10.88, 12.43, 4.4], [0.22, 0.49, 10.58], [3.29, 7.54, 2.35], [11.26, 4.01, 13.81], [6.11, 0.63, 6.53], [7.42, 4.85, 9.59], [4.95, 4.3, 7.33], [0.88, 11.97, 7.87], [12.61, 1.44, 2.99], [14.31, 13.85, 0.02], [5.79, 12.76, 3.58], [8.97, 3.49, 6.06], [1.25, 12.85, 3.59], [12.21, 2.5, 7.85], [7.2, 10.6, 9.47], [10.85, 1.31, 10.98], [10.45, 4.68, 3.03], [13.18, 14.06, 6.65], [1.03, 2.92, 14.03], [3.65, 5.95, 13.61], [0.17, 8.53, 9.48], [10.14, 10.2, 0.54], [3.55, 13.44, 0.52], [10.75, 5.82, 8.17], [8.06, 1.45, 3.17], [4.06, 1.73, 3.39], [0.89, 4.24, 3.3], [5.84, 7.86, 11.45], [6.92, 9.39, 2.41], [13.41, 4.04, 10.95], [4.09, 9.84, 14.06], [8.0, 5.67, 13.45], [9.6, 8.46, 10.95], [7.16, 12.79, 14.33], [2.34, 1.41, 7.25], [8.17, 6.78, 5.35], [11.37, 10.85, 7.99]]}}, "density": {"method": "The volume that VASP's r²SCAN+rVV10 gave after the learned potential's quench.", "known_error": "It was about 4% under the measured density in 32 chalcogenide glasses and films.", "g_per_cm3": 5.67}, "thermal_conductivity": {"method": "Calculated by the harmonic theory of Allen and Feldman, in r²SCAN+rVV10 without spin, by our plane-wave PAW DFT code. That relaxed the cell's atoms again at its volume, to 0.003 eV/Å, and found its force constants by perturbation theory, at 300 eV and Γ. They were interpolated to 4×4×4 wavevectors. The long-ranged forces of the Born charges are left out in this cell, where the filled and empty levels at that k-point, which may be a defect's, lie within 0.5 eV, and the levels there are smeared by 0.05 eV. A mode's diffusivity sums its couplings to the others by the heat flux, and we gave that sum's delta function a Gaussian's standard deviation of 0.33 meV, which is four spacings of the lower half of the modes. The modes have Bose–Einstein statistics, and the structure is frozen at every temperature. Anharmonicity, the long free paths of sound waves, any electrons' heat and a film's interfaces are left out.", "known_error": "It usually reads low, and it failed its check on changes. For about 35 chalcogenide glasses and films at room temperature, it gave a median of about 0.75 of the measured value, and 0.6 to 1.15 for eight in ten. Most bulk selenides read about 0.7, as did Ge₂Sb₂Te₅, the best-measured film, while one laboratory's films and two Te-rich glasses mostly read high. It followed the changes among bulk Ge–Ga–Se glasses, but among like tellurides it did worse than assuming none. Other temperatures are unchecked, and many such glasses soften or crystallise below 600 K.", "at_300_k_w_per_m_k": 0.2, "along_x_y_and_z_at_300_k_w_per_m_k": [0.201, 0.171, 0.227], "by_temperature_w_per_m_k": {"100 K": 0.182, "150 K": 0.192, "200 K": 0.197, "250 K": 0.199, "300 K": 0.2, "400 K": 0.201, "500 K": 0.202, "600 K": 0.202}}, "run_times": ["r²SCAN+rVV10 relaxation, perturbation theory and Allen–Feldman sums in our DFT code (100 atoms): 987 s on 16 vCPUs (AMD EPYC)."]}